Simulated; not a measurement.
{"formula": "Ta5Ru6In", "space_group": "P2/m", "property": "plasma frequency and Fermi velocity", "method": {"name": "r²SCAN", "program": "The DFT code and BoltzTraP2 26.3.1", "known_error": "In our tests on 28 metals, its plasma frequencies missed the measured ones by 13% in the median and were mostly too high, most of all in the magnets Fe and FeSn, at 1.7 and 2.6 times the measured."}, "notes": ["BoltzTraP2 interpolated the bands from 2220 irreducible k-points. The sums over the Fermi surface are at 300 K, without spin–orbit coupling. The plasma frequency is Drude's, unscreened. All electrons are taken to have one mean free path λ, which isn't calculated. Correlations that make electrons heavier are left out."], "values": {"plasma_frequency_eV": 3.36, "rms_fermi_velocity_1e5_m_per_s": 3.28, "resistivity_times_mean_free_path_1e-16_ohm_m2": 15.2, "lowest_plasma_frequency_eV": 2.59, "highest_plasma_frequency_eV": 4.5, "resistivity_times_mean_free_path_along_best_axis_1e-16_ohm_m2": 8.77, "resistivity_times_mean_free_path_along_worst_axis_1e-16_ohm_m2": 24.2}, "structure": {"cell": {"a": 4.547, "b": 6.146, "c": 6.986, "beta": 103.6}, "sites": [["Ta", "1a", 0, 0, 0], ["Ta", "2m", 0.3198, 0, 0.6711], ["Ta", "2n", 0.3221, 0.5, 0.673], ["Ru", "2j", 0.5, 0.245, 0], ["Ru", "4o", 0.1896, 0.2503, 0.3468], ["In", "1b", 0, 0.5, 0]], "relaxed_in": "r²SCAN", "starting_structure": "a calculated one from the Alexandria database"}, "ground_state": {"method": "r²SCAN", "program": "dft", "energy_above_hull_meV_per_atom": 60, "magnetic_order": "none"}, "notes_on_the_results": {"notes": ["The plasma frequency is 4.50 eV at 26° from [101], 2.63 along b and 2.59 at 2° from [10−1], with a root mean square of 3.36. On their own k-mesh, these sums have 0.64 states per eV and atom at the Fermi level.", "The resistivity times λ is 8.77 × 10⁻¹⁶ Ω m² at 26° from [101], 23.8 along [10−1] and 24.2 along b, with a harmonic mean of 15.2."]}, "run_times": {"this_property": ["r²SCAN single point with band energies, 9 runs (12 atoms, 270 k-points): from 15 s (bands at 123 k-points) to 33 s (bands at 836 k-points) on 16 vCPUs, summing to 3.4 min.", "BoltzTraP2, band interpolation and Boltzmann transport, 4 runs (12 atoms): from 4 s (8 bands, 123 irreducible k-points) to 36 s (9 bands, 2,220 irreducible k-points) on 4 vCPUs (AMD EPYC), summing to 53 s.", "Together these used 58 vCPU-minutes."]}}